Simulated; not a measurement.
{"formula": "Ca5MnO6", "space_group": "C2/m", "property": "electric field gradients and quadrupole couplings", "method": {"name": "r²SCAN+U (U = 1.7 eV on Mn)", "program": "dft", "known_error": "In our tests on 74 crystals, none a known magnet or with a U, 83 quadrupole couplings lay typically 10% from the measured ones, but small ones can be far off, and in four salts with nearly degenerate d orbitals Fe's Mössbauer splittings were mostly 1.6 to 3 times too large."}, "notes": ["The gradients are for atoms at rest. Vzz is the tensor's principal value of largest size. A coupling is the size of eQVzz/h, for the isotope's tabulated quadrupole moment Q (Stone, IAEA, INDC(NDS)-0833, 2021). A site's number counts its element's sites in the structure's order.", "The gradients are those of the magnetic state, whose order, uneven filling of the orbitals or slight distortion can give a site a gradient or an asymmetry that the structure's symmetry forbids. Where it makes a site's atoms differ, the largest is given. An NQR line leaves out the hyperfine field of that order, which would split it.", "The remaining notes are on the crystal's structure and ground state.", "In our tests on oxides of divalent Mn or Ni, the gap in r²SCAN with a U was mostly too narrow, by up to 1.8 eV.", "r²SCAN+U can choose the wrong magnetic order, or give one to a crystal that really has none."], "caution": "Some of these results are doubtful; see the notes after them.", "structure": {"cell": {"a": 17.358, "b": 3.354, "c": 5.802, "beta": 109.39}, "sites": [["Ca", "2a", 0, 0, 0], ["Ca", "4i", 0.1647, 0, 0.8299], ["Ca", "4i", 0.335, 0, 0.6657], ["Mn", "2d", 0, 0.5, 0.5], ["O", "4i", 0.0793, 0, 0.4197], ["O", "4i", 0.2491, 0, 0.2521], ["O", "4i", 0.418, 0, 0.0893]], "relaxed_in": "r²SCAN+U (U = 1.7 eV on Mn)", "starting_structure": "a calculated one from the Materials Project"}, "values": {"sites": {"Ca1": {"Vzz_1e21_V_per_m2": 1.04, "asymmetry": 0.77, "isotope": "43Ca", "quadrupole_coupling_size_MHz": 1.02, "highest_NQR_line_MHz": 0.205}, "Ca2": {"Vzz_1e21_V_per_m2": -0.42, "asymmetry": 0.8, "isotope": "43Ca", "quadrupole_coupling_size_MHz": 0.417, "highest_NQR_line_MHz": 0.083}, "Ca3": {"Vzz_1e21_V_per_m2": -0.26, "asymmetry": 0.89, "isotope": "43Ca", "quadrupole_coupling_size_MHz": 0.259, "highest_NQR_line_MHz": 0.051}, "Mn": {"Vzz_1e21_V_per_m2": -0.85, "asymmetry": 0.22, "Vzz_axis": "along b", "isotope": "55Mn", "quadrupole_coupling_size_MHz": 6.75, "highest_NQR_line_MHz": 2.01}, "O1": {"Vzz_1e21_V_per_m2": -2.69, "asymmetry": 0.35, "isotope": "17O", "quadrupole_coupling_size_MHz": 1.66, "highest_NQR_line_MHz": 0.488}, "O2": {"Vzz_1e21_V_per_m2": 0.185, "asymmetry": 0.14, "isotope": "17O", "quadrupole_coupling_size_MHz": 0.114, "highest_NQR_line_MHz": 0.034}, "O3": {"Vzz_1e21_V_per_m2": 2.68, "asymmetry": 0.03, "isotope": "17O", "quadrupole_coupling_size_MHz": 1.66, "highest_NQR_line_MHz": 0.497}}}, "ground_state": {"method": "r²SCAN+U", "program": "dft", "energy_above_hull_meV_per_atom": 16, "magnetic_order": "antiferromagnetic"}, "notes_on_the_results": {"notes": ["By Löwdin's projections, Mn's d orbitals hold 5.22 electrons, and dxy + dx²−y² − (dxz + dyz)/2 − dz² is 0.00, with z along the axis of Vzz. These counts move charge from anions to cations, so they compare only between sites with like neighbours, and to about 0.03 electron. A positive imbalance makes Vzz more positive, but uneven p orbitals, which aren't counted, often outweigh it.", "Where the asymmetry is near 1, Vzz's sign and axis say little."]}, "run_times": {"this_property": ["r²SCAN+U single point with electric field gradients (24 atoms, 144 k-points, spin-polarised): 29 s on 16 vCPUs (AMD EPYC).", "r²SCAN+U single point (24 atoms, 144 k-points, spin-polarised): 40 s on 16 vCPUs (AMD EPYC).", "Together these used 18 vCPU-minutes."]}}